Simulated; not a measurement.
{"formula": "Ag8Cr3O12I2", "space_group": "P6_3/m", "property": "relaxed structure and formation energy", "method": {"name": "r²SCAN", "program": "dft", "known_error": "On oxides and halides in our tests, it missed measured formation enthalpies by 0.07 eV per atom and volumes by 1% on average. Its competing phases and elements may have used any of our builds. Put on one zero, their energies agreed within 0.13 meV per atom in nine of ten, but about one magnetic run in fifty ended in another state."}, "notes": ["A learned potential took the relaxation's first steps, and DFT finished it. No distortion of lower symmetry was looked for, except any that an order of spins or orbitals brings, so the crystal may be unstable against one.", "The values with spin–orbit coupling rest on a further run, with no atom moved. All the others leave it out.", "The hull is built from a list of measured and predicted phases of these elements, in the same method. Most of those were relaxed by a learned potential and then loosely by DFT, which in a few left the potential's cell as it was.", "In our tests the cohesive energies of 22 transition metals missed by 0.4 eV per atom on average, and a compound carries its elements' errors in proportion.", "A label such as Ag1 counts that element's sites, in the structure's order.", "Our list of phases has no other structure of this formula, so none was compared.", "The gap in r²SCAN is typically 20 to 30% too narrow, by our tests."], "structure": {"cell": {"a": 9.418, "c": 10.203}, "sites": [["Ag", "2b", 0, 0, 0], ["Ag", "2c", "1/3", "2/3", 0.25], ["Ag", "12i", -0.0035, 0.3691, 0.5741], ["Cr", "6h", 0.0022, 0.2815, 0.25], ["I", "4f", "1/3", "2/3", 0.5247], ["O", "6h", 0.0402, 0.4742, 0.25], ["O", "6h", 0.3484, 0.1949, 0.25], ["O", "12i", 0.083, 0.253, 0.1146]], "relaxed_in": "r²SCAN", "before_relaxation": {"source": "a calculated one from the Materials Project", "space_group": "P6_3/m", "cell": {"a": 9.548, "c": 10.431}, "sites": [["Ag", "2b", 0, 0, 0], ["Ag", "2c", "1/3", "2/3", 0.25], ["Ag", "12i", 0.0001, 0.3718, 0.5745], ["Cr", "6h", 0.004, 0.2838, 0.25], ["I", "4f", "1/3", "2/3", 0.5208], ["O", "6h", 0.0426, 0.4771, 0.25], ["O", "6h", 0.351, 0.1938, 0.25], ["O", "12i", 0.0843, 0.2544, 0.1152]]}}, "values": {"formation_energy_eV_per_atom": -1.046, "energy_above_hull_meV_per_atom": 0, "cohesive_energy_eV_per_atom": 3.85, "band_gap_eV": 1.58, "gap_is_direct": true, "least_direct_gap_eV": 1.58, "density_g_per_cm3": 6.21, "volume_Å3_per_atom": 15.68, "magnetic_order": "none", "formation_energy_with_spin_orbit_eV_per_atom": -1.043, "band_gap_with_spin_orbit_eV": 1.56, "least_direct_gap_with_spin_orbit_eV": 1.56, "dimensions_of_bonding": 3, "is_polar": false, "nearest_neighbours_Å": {"Cr–O": 1.63, "Ag–O": 2.38, "Ag–I": 2.8}, "neighbours": {"Ag1": "6 O at 2.41 Å [AgO₆ octahedron, angles 82 to 98°]", "Ag2": "3 O at 2.43 Å and 2 I at 2.80 Å [AgO₃I₂ trigonal bipyramid]", "Ag3": "4 O at 2.38 to 2.54 Å, 1 Ag at 2.87 Å and 2 I at 3.05 and 3.12 Å", "Cr": "4 O (1 at 1.63 and 3 at 1.66 Å) [CrO₄ tetrahedron]", "I": "7 Ag (1 at 2.80, 3 at 3.05 and 3 at 3.12 Å)", "O1 and O3": "1 Cr at 1.66 Å and 3 Ag at 2.38 to 2.54 Å", "O2": "1 Cr at 1.63 Å and 2 Ag at 2.39 Å"}, "shortest_distances_of_other_pairs_Å": {"Ag–Cr": 3.4}, "lowest_mixture_of_other_formulas": [{"formula": "Ag2CrO4", "space_group": "Fd-3m", "share_of_atoms": 0.84, "formation_energy_eV_per_atom": -1.172, "structure_is_by_analogy": true}, {"formula": "AgI", "space_group": "P6_3mc", "share_of_atoms": 0.16, "formation_energy_eV_per_atom": -0.311, "structure_is_from": "the Materials Project"}], "energy_above_that_mixture_meV_per_atom": -13}, "notes_on_the_results": {"notes": ["Through its 6 O, Ag1 shares edges with 6 Ag, and corners with 6 Cr. Through its 2 I and 3 O, Ag2 shares edges with 6 Ag, and corners with 6 Ag (Ag–I–Ag 100°) and 3 Cr. Through its 2 I and 4 O, Ag3 shares edges with 6 Ag, and corners with 7 Ag (Ag–I–Ag 100 to 165°) and 4 Cr. Through its 4 O, Cr shares corners with 11 Ag.", "The formation energy is relative to fcc Ag, antiferromagnetic bcc Cr, solid I₂ and O₂ molecules.", "The Ag₂CrO₄ in the mixture lies 2 meV per atom below a measured form, which is in space group Pnma (COD 1509782).", "The relaxed crystal is itself among the listed phases, one from the Materials Project, and the Materials Project or the COD lists a sample in its space group.", "No moments survive from a start with parallel spins.", "The band gap is direct, at M."]}, "run_times": {"relaxation_and_ground_state": ["The learned potential PET-OMat, first guess at the structure, which DFT may not use (50 atoms): 17 s on 4 vCPUs (AMD EPYC).", "r²SCAN single point, 2 runs (50 atoms): 26 s (3×3×3 k-mesh, spin-polarised) and 27 s (4×4×4 k-mesh) on 16 vCPUs (Intel Xeon).", "r²SCAN single point (50 atoms, 18 k-points): 55 s on 4 vCPUs (Intel Xeon).", "r²SCAN relaxation (50 atoms, 3×3×3 k-mesh, 7 steps): 47 s on 16 vCPUs (Intel Xeon).", "r²SCAN single point with band energies, 2 runs (50 atoms, 3×3×3 k-mesh): 40 s (bands at 36 k-points) and 47 s (bands at 23 k-points) on 16 vCPUs (Intel Xeon).", "r²SCAN+SOC single point with band energies (50 atoms, 18 k-points, bands at 9 k-points): 1.7 min on 16 vCPUs (Intel Xeon).", "Together these used 82 vCPU-minutes."]}}